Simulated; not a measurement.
{"formula": "PdAl2", "space_group": "Fm-3m", "property": "surface energy and work function", "of": {"face": "(1 1 0)", "termination": "PdAl2, with PdAl2 at 2.09 Å beneath it as cut"}, "method": {"name": "r²SCAN on a slab", "program": "dft", "known_error": "In our r²SCAN tests, work functions were 0.2 eV too low on average and up to 0.7 (37 faces of 16 crystals), and five elements' mean surface energies within 21% of measurement; compounds' are untested."}, "notes": ["The surface stress is rough: in our test on one face of a metal, it went from 0.8 to 1.9 N/m with the mesh and the thickness.", "The cut breaks 16.2 Al–Al (2.95 Å) and 16.2 Pd–Al (2.56 Å) bonds per nm², for the two new faces together.", "The slab is bare and stoichiometric. A learned potential (PET-OMat) chose its cut and starting positions, from which r²SCAN relaxed it. A reconstruction may have been missed, and no other thickness was tried."], "values": {"surface_energy_J_per_m2": 1.39, "work_function_eV": 4.56, "tensile_surface_stress_averaged_over_directions_N_per_m": 0.4, "outer_atoms_move_out_from_slab_middle_A": {"Pd": -0.03, "Al": -0.11}}, "structure": {"cell": {"a": 5.902}, "sites": [["Pd", "4a", 0, 0, 0], ["Al", "8c", 0.25, 0.25, 0.25]], "relaxed_in": "r²SCAN", "starting_structure": "a calculated one from the Materials Project", "slab": {"atoms": 24, "thickness_A": 16.7, "surface_cell": {"a": 4.17, "b": 5.9, "gamma": 90.0}}}, "ground_state": {"method": "r²SCAN", "program": "dft", "energy_above_hull_meV_per_atom": 39, "magnetic_order": "none"}, "notes_on_the_results": {"notes": ["Another cut of this face gives 1.47 J/m²."]}, "run_times": {"this_property": ["The learned potential PET-OMat, first guess at the structure, which DFT may not use (3 atoms): 13 s on 4 vCPUs (AMD EPYC).", "The learned potential PET-OMat, screening and relaxations of candidate slabs, 3 runs (at most 112 atoms): from 27 s (1 face) to 98 s (7 faces) on 16 vCPUs, summing to 2.8 min.", "r²SCAN relaxation in a fixed cell, 5 runs (cell with vacuum): from 8 s (15 atoms, 81 k-points, 4 steps) to 2.9 min (30 atoms, 49 k-points, 4 steps) on 16 vCPUs (AMD EPYC), summing to 6.2 min.", "r²SCAN single point, 4 runs: from 10 s (3 atoms, 3,380 k-points) to 26 s (6 atoms, 2,200 k-points) on 4 vCPUs (AMD EPYC), summing to 71 s.", "r²SCAN single point, 5 runs: from 17 s (24 atoms, 130 k-points, cell with vacuum) to 44 s (48 atoms, 65 k-points, cell with vacuum) on 16 vCPUs, summing to 2.3 min.", "Together these used 3.1 vCPU-hours.", "These runs were for 5 cuts of its faces together."]}}